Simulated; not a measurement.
{"formula": "In", "space_group": "Fm-3m", "property": "sound speeds, the Debye temperature, and rough estimates of the thermal conductivity", "method": {"name": "Christoffel's equation for sound, starting from the crystal as relaxed in r²SCAN+D4", "program": "dft", "in_general": "The elastic constants, from strained cells in the ground state's own method, give the speeds and the Debye temperature. Cahill's model gives the conductivity of a glass, and Slack's formula a rough one for the crystal, with no scattering calculated and the anharmonicity guessed from Poisson's ratio. In our test on 51 measured crystals, with r²SCAN's elastic constants, Slack's was typically off by a factor of 2.6, either way. The ground state's own program gives the stresses. Our own scripts fit the elastic constants to them, and apply the published formulas."}, "caution": "Some of these results are doubtful; see the notes after them.", "values": {"longitudinal_sound_speed_of_a_polycrystal_in_km/s": null, "shear_sound_speed_of_a_polycrystal_in_km/s": null, "Debye_mean_of_the_sound_speeds_in_km/s": null, "highest_sound_speed_in_any_direction_in_km/s": null, "lowest_sound_speed_in_any_direction_in_km/s": null, "acoustic_impedance_of_a_polycrystal_in_MRayl": null, "Debye_temperature_from_the_elastic_constants_in_K": null, "least_lattice_thermal_conductivity_at_300_K_by_Cahill's_model_in_W/(m_K)": null, "lattice_thermal_conductivity_at_300_K_by_Slack's_formula_in_W/(m_K)": null}, "structure": {"cell": {"a": 4.693}, "sites": [["In", "4a", 0, 0, 0]], "relaxed_in": "r²SCAN+D4", "starting_structure": "a measured one from the Crystallography Open Database"}, "notes_on_the_results": {"notes": ["Sound, from the elastic constants by the DFT code's r²SCAN+D4: there are no speeds to give.", "Elastic constants in GPa (atoms relaxed under strains of about 2%): C₁₁ = 43.4, C₁₂ = 45.5, C₄₄ = 5.5.", "The crystal is mechanically unstable, and has no moduli: a strain in the proportions ε₁ = ε₂ = −0.5, ε₃ = 1 lowers its energy. That strain's stiffness is so near zero that a small error could reverse this.", "A scan of these strained cells with the program dftd4 found no sharp step in D4."]}, "run_times": {"this_calculation": ["r²SCAN+D4 relaxation in a fixed cell for the elastic constants, 4 runs (1 atom, 25×25×25 k-mesh, 1 step): 6 to 38 s each on 16 vCPUs (Intel Xeon), summing to 65 s.", "r²SCAN+D4 relaxation in a fixed cell for the elastic constants (1 atom, 25×25×25 k-mesh, 1 step): 10 s on 4 vCPUs (Intel Xeon).", "dftd4, D4 dispersion coefficients under strain (1 atom): 1 s on 4 vCPUs (AMD EPYC).", "Together these used 18 vCPU-minutes."]}}